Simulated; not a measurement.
{"formula": "Sr2ZnSbP", "space_group": "P2_1/m", "property": "spin–orbit splittings at the band edges", "method": {"name": "r²SCAN with spin–orbit coupling", "program": "dft", "known_error": "In our tests on 11 semiconductors with no atom heavier than tellurium, r²SCAN's split-off energies were typically 5% under the measured ones (in Carrier and Wei, arXiv:cond-mat/0403409), while its gaps are usually too narrow, and its spin splittings have had only one test against measurement (Sakano et al., arXiv:1205.3005)."}, "notes": ["The bands, and so the gap, were made self-consistent with spin–orbit coupling, with no atom moved.", "The crystal has an inversion, which with time reversal keeps every level twofold, so no band's spins are split.", "Coordinates of k are in the reciprocal axes of the conventional cell.", "The remaining notes are on the crystal's structure and ground state.", "Without spin–orbit coupling, a narrow gap in r²SCAN+rVV10 of a compound of Sb, Te, Hg or Tl can be too wide as well as too narrow."], "values": {"r²SCAN_gap_without_the_coupling_eV": 0.7, "r²SCAN_gap_with_the_coupling_eV": 0.68, "valence_top_at": "Γ", "conduction_bottom_at": "near k = (0.31, 0.49, −0.17)", "valence_spin_splitting_meV": 0, "valence_spin_splitting_coefficient_α_eV_Å": 0, "conduction_spin_splitting_meV": 0, "conduction_spin_splitting_coefficient_α_eV_Å": 0}, "structure": {"cell": {"a": 7.528, "b": 4.423, "c": 9.309, "beta": 106.76}, "sites": [["Sr", "2e", 0.1894, 0.25, 0.3951], ["Sr", "2e", 0.2263, 0.25, 0.9698], ["Zn", "2e", 0.5143, 0.25, 0.7379], ["Sb", "2e", 0.6901, 0.25, 0.3018], ["P", "2e", 0.8259, 0.25, 0.8234]], "relaxed_in": "r²SCAN+rVV10", "starting_structure": "a calculated one from the Alexandria database"}, "ground_state": {"method": "r²SCAN+rVV10", "program": "dft", "energy_above_hull_meV_per_atom": 9, "magnetic_order": "none"}, "notes_on_the_results": {"notes": ["Without the coupling, neither edge is a threefold level that lies clear of the other bands, so no split-off energy is given."]}, "run_times": {"this_property": ["r²SCAN single point, 2 runs (10 atoms): 16 s (36 k-points) and 20 s (140 k-points) on 4 vCPUs (AMD EPYC).", "r²SCAN single point with band energies (10 atoms, 72 k-points, bands at 134 k-points): 14 s on 16 vCPUs (AMD EPYC).", "r²SCAN single point with band energies, 2 runs (10 atoms, 72 k-points): 12 s (bands at 16 k-points) and 14 s (bands at 15 k-points) on 4 vCPUs (AMD EPYC).", "r²SCAN+SOC single point with band energies (10 atoms, 48 k-points, with a search for the band edges over many further k-points): 16 s on 16 vCPUs (AMD EPYC).", "Together these used 12 vCPU-minutes."]}}